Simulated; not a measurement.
{"material": "amorphous SiO₂/largely crystalline HfO₂ with an oxide layer of 50% Mg and 50% Sr", "family": "dipole layers between amorphous silica and largely crystalline hafnia", "design": {"dopant": "Mg", "codopant": "Sr", "share": 50}, "added_cations_1e14_per_cm2": {"Mg": 3.63, "Sr": 3.63}, "method": "Learned potentials made this structure. NEP89 quenched the two films, and PET-MAD relaxed them, and then, with every mass set to 25 u, melted the middle of the stack at 5000 K, held it at 3200 K for 4.5 ps, cooled it to 1400 K in 9 ps and then to 100 K, and relaxed it. r²SCAN at 500 eV (PAW, Γ point, dipole correction) then relaxed it for up to 12 steps, towards 0.12 eV/Å. Atoms tagged 0 stayed where the potentials put them, and those tagged 2 moved as one body. The undoped stacks' and crystalline oxides' values were calculated beforehand in the DFT code, with the same PAW files. A threshold shift is the vacuum step of a blank, which is the same stack with a layer of HfO₂, less this stack's.", "check_against_measurements": "This method missed its check: for six elements, differences between mean shifts were 0.32 V off, where 0.25 was allowed and predicting no change gives 0.44. That supports a large change's direction, and not its size. The other quantities are unchecked. Measured with Sr alone, in other stacks: the most negative of five caps of unknown dose (Kirsch et al., Applied Physics Letters, 2008), whose shifts were 0.25 to 0.6 V in size (Sivasubramani et al., VLSI Symposium 2007).", "limits": "There is no silicon channel, gate metal or fixed charge, and the layer was put at the interface by hand. The potentials have no explicit long-range electrostatics. PET-MAD's energies favour large dipoles more than r²SCAN's do, so it probably exaggerates differences between layers. The slab's free faces can set its gap. The melt's height is fixed by an assumed volume for each oxide, which the added thickness mostly repeats.", "note": "This is one small glass. Its step scatters from glass to glass by 0.6 to 1.2 V, depending on the layer, so only the mean of many is a prediction. A state's shares are as the DFT code divides it among the atoms, and another division would give other shares.", "zero_of_the_shifts": "The blank only adds HfO₂ to HfO₂, which should shift nothing, yet its vacuum step lies 0.26 ± 0.05 V from that of the stack with no layer, for an unknown cause. So the zero of these shifts is unsure by about that much, and those from the blank were mostly more negative than the measured ones.", "threshold_shift_of_all_cells_V": {"mean": -0.717, "standard_error": 0.08, "cells": 128, "mean_from_the_stack_with_no_layer": -0.452}, "r2SCAN": {"vacuum_step_hafnia_less_silica_eV": -0.224, "slab_gap_eV": 4.231, "highest_filled_state_shares": {"O": 0.95, "Si": 0.0, "Hf": 0.05, "Mg": 0.0, "Sr": 0.0}, "lowest_empty_state_shares": {"O": 0.65, "Si": 0.14, "Hf": 0.05, "Mg": 0.04, "Sr": 0.11}, "threshold_shift_V": -1.398, "largest_force_left_eV_per_angstrom": 0.111, "dopants": {"Mg": {"effective_coordination_number": 4.16, "oxygen_bond_angstrom": 1.99, "share_of_its_oxygens_on_Si": 0.47, "share_of_its_oxygens_on_Hf": 0.67}, "Sr": {"effective_coordination_number": 4.39, "oxygen_bond_angstrom": 2.487, "share_of_its_oxygens_on_Si": 0.59, "share_of_its_oxygens_on_Hf": 0.47}}, "Si_O_Si_bridges": 42, "oxygens_on_one_Si": 12, "O_O_bonds": 0}, "structure_from_the_learned_potentials": {"cell_angstrom": [10.5, 10.5, 28.0], "elements": "O Si O Si O O O Si Si Si Si O O O O O O O Si O O O O O O O O Si Si O O O Si Si Si Si O O O O O Si O Si Si O O Si O O O Si Si Si O O Si O O O O O O O O O O Si Si O O Si O O O O Hf O Hf O Hf O O O O O O O Hf O O O O Hf O Hf Hf Hf Hf Hf O O O O O O O O Hf Hf O O O O O O O O Hf Hf O O Hf O Hf O O Hf O Hf O Hf O O Hf O Hf O Hf Hf O Hf O O Mg O Mg O Sr Mg Mg Sr Sr O O O Sr O O O", "tags": "1110001101110111100011001101110100101100111100011110000000010000010000011221121111111212211212212211222212111121112221121222222221121121221211221111111111111111", "positions_angstrom": [[0.348, 4.672, 14.316], [6.763, 1.262, 13.761], [6.975, 2.721, 9.757], [8.991, 2.382, 6.154], [5.299, 9.043, 7.054], [9.316, 6.219, 5.068], [5.22, 1.45, 13.313], [8.67, 0.218, 11.477], [4.609, 7.704, 7.637], [0.217, 4.714, 10.25], [7.731, 3.882, 10.649], [1.785, 9.532, 8.908], [9.418, 9.768, 7.416], [10.275, 0.516, 11.786], [7.391, 5.332, 9.847], [2.333, 7.172, 10.178], [4.098, 5.213, 9.55], [3.86, 3.095, 7.942], [1.38, 1.75, 6.514], [6.755, 5.609, 5.061], [8.628, 4.532, 15.763], [4.696, 7.744, 9.238], [10.026, 8.776, 5.068], [5.055, 3.831, 5.802], [9.405, 3.696, 10.639], [8.579, 0.754, 9.893], [8.08, 2.36, 7.508], [3.937, 6.712, 10.224], [10.144, 3.844, 15.537], [0.288, 7.183, 13.757], [10.437, 7.407, 7.266], [7.832, 1.203, 12.513], [5.292, 5.45, 5.735], [2.692, 6.386, 6.086], [2.428, 0.504, 9.046], [8.342, 5.941, 8.694], [4.543, 6.664, 11.673], [9.896, 5.702, 9.258], [0.071, 2.704, 6.427], [8.96, 0.892, 5.45], [1.682, 4.256, 9.511], [1.371, 0.329, 11.848], [0.631, 5.384, 11.737], [1.383, 8.509, 10.074], [9.948, 10.167, 5.918], [8.339, 5.241, 7.254], [8.464, 3.611, 5.236], [7.599, 1.501, 8.845], [8.174, 9.232, 11.666], [1.636, 9.189, 11.543], [6.892, 4.021, 12.011], [4.161, 2.634, 6.42], [5.199, 0.071, 7.569], [8.218, 5.172, 5.634], [0.951, 0.298, 5.915], [2.693, 2.35, 5.748], [10.4, 7.28, 5.635], [2.547, 5.174, 7.179], [3.906, 0.121, 8.547], [10.32, 8.348, 9.728], [8.208, 7.57, 8.535], [5.4, 6.366, 7.102], [3.919, 6.022, 5.051], [6.625, 0.3, 8.276], [1.715, 1.569, 8.077], [2.222, 1.021, 10.581], [4.995, 1.237, 6.442], [9.597, 8.398, 8.266], [3.162, 4.442, 8.506], [3.12, 7.67, 6.98], [1.366, 6.71, 5.234], [10.315, 5.746, 13.187], [9.952, 2.332, 15.14], [1.935, 9.747, 22.944], [1.936, 6.249, 22.949], [3.87, 5.184, 16.97], [4.814, 4.452, 18.64], [1.933, 2.746, 22.945], [7.045, 9.591, 16.567], [0.305, 6.192, 19.357], [4.665, 1.117, 18.49], [8.298, 9.396, 18.358], [3.956, 7.874, 14.66], [5.336, 6.3, 19.307], [5.165, 2.301, 16.76], [4.34, 4.499, 20.935], [6.526, 5.953, 14.687], [9.59, 4.504, 20.934], [3.086, 7.997, 22.52], [5.51, 9.873, 19.375], [0.216, 7.963, 17.213], [9.593, 7.996, 20.936], [2.738, 0.599, 18.152], [3.082, 0.997, 22.517], [6.861, 0.999, 21.132], [4.658, 6.247, 15.416], [0.5, 9.747, 21.415], [5.751, 6.248, 21.419], [4.792, 8.156, 18.62], [9.608, 7.855, 18.827], [9.586, 1.003, 20.932], [1.615, 4.499, 21.13], [9.626, 9.751, 22.883], [9.624, 2.751, 22.885], [8.357, 8.07, 15.812], [9.628, 6.248, 22.891], [7.622, 0.929, 17.246], [0.379, 4.063, 17.018], [1.483, 9.527, 17.57], [9.778, 4.5, 18.805], [6.865, 4.5, 21.129], [3.29, 3.066, 18.577], [0.246, 9.646, 19.29], [3.965, 4.758, 14.276], [4.336, 0.998, 20.935], [7.187, 6.248, 22.948], [4.377, 9.75, 22.893], [8.752, 5.684, 12.949], [7.138, 2.849, 16.72], [8.332, 0.999, 22.517], [5.989, 7.545, 16.953], [4.377, 6.246, 22.888], [8.336, 7.998, 22.519], [1.62, 7.998, 21.129], [3.082, 4.496, 22.519], [7.184, 2.75, 22.946], [6.867, 7.997, 21.131], [5.747, 2.75, 21.419], [7.186, 9.747, 22.946], [9.167, 0.861, 18.69], [1.267, 9.753, 15.565], [5.748, 9.747, 21.42], [8.512, 2.931, 18.33], [5.126, 10.043, 17.024], [0.497, 2.749, 21.416], [0.376, 2.808, 19.331], [8.334, 4.499, 22.518], [1.611, 0.998, 21.128], [1.649, 2.353, 17.749], [0.499, 6.25, 21.419], [5.765, 2.709, 19.283], [7.585, 6.296, 16.445], [4.342, 8.004, 20.938], [4.374, 2.748, 22.887], [10.345, 8.281, 15.312], [2.996, 8.293, 18.005], [7.582, 4.395, 13.838], [2.307, 2.219, 15.85], [3.91, 10.433, 14.852], [3.755, 3.485, 15.813], [0.928, 1.13, 14.891], [2.524, 7.227, 12.962], [7.072, 7.265, 12.147], [7.12, 2.624, 14.664], [8.532, 6.156, 18.24], [1.988, 0.767, 13.235], [4.514, 3.481, 12.256], [0.165, 0.876, 17.438], [6.423, 4.678, 17.273], [6.841, 10.429, 14.736]]}, "structure_after_r2SCAN": {"cell_angstrom": [10.5, 10.5, 28.0], "elements": "O Si O Si O O O Si Si Si Si O O O O O O O Si O O O O O O O O Si Si O O O Si Si Si Si O O O O O Si O Si Si O O Si O O O Si Si Si O O Si O O O O O O O O O O Si Si O O Si O O O O Hf O Hf O Hf O O O O O O O Hf O O O O Hf O Hf Hf Hf Hf Hf O O O O O O O O Hf Hf O O O O O O O O Hf Hf O O Hf O Hf O O Hf O Hf O Hf O O Hf O Hf O Hf Hf O Hf O O Mg O Mg O Sr Mg Mg Sr Sr O O O Sr O O O", "tags": "1110001101110111100011001101110100101100111100011110000000010000010000011221121111111212211212212211222212111121112221121222222221121121221211221111111111111111", "positions_angstrom": [[0.535, 4.664, 14.109], [6.896, 1.2, 13.594], [6.985, 2.647, 9.743], [8.991, 2.382, 6.154], [5.299, 9.043, 7.054], [9.316, 6.219, 5.068], [5.35, 1.404, 13.169], [8.779, 0.165, 11.366], [4.609, 7.704, 7.637], [0.234, 4.651, 10.138], [7.769, 3.828, 10.582], [1.781, 9.505, 8.857], [9.418, 9.768, 7.416], [10.365, 0.491, 11.711], [7.394, 5.27, 9.8], [2.365, 7.141, 10.127], [4.111, 5.207, 9.539], [3.86, 3.095, 7.942], [1.38, 1.75, 6.514], [6.755, 5.609, 5.061], [8.848, 4.424, 15.549], [4.714, 7.753, 9.227], [10.026, 8.776, 5.068], [5.055, 3.831, 5.802], [9.433, 3.623, 10.505], [8.68, 0.698, 9.783], [8.08, 2.36, 7.508], [3.972, 6.709, 10.206], [10.367, 3.754, 15.291], [0.356, 7.16, 13.499], [10.437, 7.407, 7.266], [7.918, 1.184, 12.321], [5.292, 5.45, 5.735], [2.692, 6.386, 6.086], [2.422, 0.476, 9.01], [8.342, 5.941, 8.694], [4.604, 6.682, 11.638], [9.905, 5.686, 9.209], [0.071, 2.704, 6.427], [8.96, 0.892, 5.45], [1.692, 4.195, 9.411], [1.454, 0.295, 11.781], [0.72, 5.305, 11.575], [1.412, 8.472, 10.033], [9.948, 10.167, 5.918], [8.339, 5.241, 7.254], [8.464, 3.611, 5.236], [7.633, 1.464, 8.824], [8.291, 9.184, 11.576], [1.712, 9.162, 11.482], [6.944, 3.936, 11.945], [4.161, 2.634, 6.42], [5.199, 0.071, 7.569], [8.218, 5.172, 5.634], [0.951, 0.298, 5.915], [2.693, 2.35, 5.748], [10.4, 7.28, 5.635], [2.547, 5.174, 7.179], [3.906, 0.121, 8.547], [10.343, 8.322, 9.713], [8.208, 7.57, 8.535], [5.4, 6.366, 7.102], [3.919, 6.022, 5.051], [6.625, 0.3, 8.276], [1.715, 1.569, 8.077], [2.27, 1.01, 10.526], [4.995, 1.237, 6.442], [9.597, 8.398, 8.266], [3.162, 4.442, 8.506], [3.12, 7.67, 6.98], [1.366, 6.71, 5.234], [10.418, 5.697, 12.99], [10.158, 2.26, 14.847], [2.304, 9.634, 22.627], [2.305, 6.136, 22.632], [4.066, 5.023, 16.778], [5.07, 4.331, 18.402], [2.303, 2.634, 22.628], [7.268, 9.482, 16.337], [0.635, 6.073, 19.038], [4.944, 0.988, 18.237], [8.614, 9.268, 18.067], [4.213, 7.798, 14.546], [5.662, 6.18, 19.015], [5.401, 2.142, 16.489], [4.709, 4.386, 20.618], [6.717, 5.864, 14.49], [9.959, 4.392, 20.617], [3.455, 7.885, 22.203], [5.861, 9.745, 19.072], [0.484, 7.819, 16.909], [9.963, 7.884, 20.618], [3.027, 0.435, 17.818], [3.452, 0.885, 22.2], [7.23, 0.887, 20.814], [4.868, 6.14, 15.266], [0.869, 9.634, 21.098], [6.12, 6.136, 21.102], [5.054, 8.032, 18.389], [9.909, 7.723, 18.539], [9.956, 0.891, 20.615], [1.984, 4.386, 20.813], [9.996, 9.638, 22.566], [9.994, 2.639, 22.568], [8.556, 7.974, 15.534], [9.997, 6.136, 22.574], [7.873, 0.8, 17.014], [0.656, 3.937, 16.737], [1.781, 9.355, 17.276], [10.09, 4.392, 18.508], [7.234, 4.388, 20.812], [3.607, 2.848, 18.384], [0.581, 9.518, 18.974], [4.172, 4.692, 14.079], [4.706, 0.886, 20.618], [7.556, 6.136, 22.631], [4.746, 9.637, 22.576], [8.857, 5.586, 12.758], [7.368, 2.73, 16.555], [8.701, 0.887, 22.2], [6.244, 7.428, 16.727], [4.746, 6.134, 22.571], [8.706, 7.885, 22.202], [1.989, 7.886, 20.812], [3.452, 4.384, 22.202], [7.553, 2.638, 22.629], [7.236, 7.885, 20.814], [6.116, 2.637, 21.102], [7.555, 9.635, 22.628], [9.473, 0.731, 18.398], [1.526, 9.597, 15.275], [6.117, 9.635, 21.103], [8.833, 2.796, 18.075], [5.356, 9.898, 16.776], [0.866, 2.636, 21.099], [0.705, 2.705, 19.033], [8.704, 4.387, 22.201], [1.98, 0.885, 20.811], [1.961, 2.204, 17.502], [0.868, 6.137, 21.102], [6.124, 2.599, 18.938], [7.821, 6.193, 16.223], [4.711, 7.892, 20.621], [4.743, 2.636, 22.57], [10.502, 8.228, 15.068], [3.265, 8.114, 17.74], [7.734, 4.292, 13.689], [2.562, 2.12, 15.596], [4.107, 10.397, 14.709], [4.026, 3.359, 15.56], [1.108, 1.018, 14.769], [2.644, 7.245, 12.969], [7.142, 7.282, 12.264], [7.31, 2.52, 14.507], [8.827, 6.035, 17.971], [2.142, 0.741, 13.119], [4.593, 3.387, 12.091], [0.447, 0.754, 17.109], [6.648, 4.583, 17.014], [7.006, 10.332, 14.504]]}, "run_times": ["melt and quench of 2 cells with the learned potential PET-MAD, 64 runs (160 atoms): 1,977 to 6,755 s each on 4 vCPUs (AMD EPYC, Intel Xeon).", "r²SCAN relaxation, 128 runs (160 atoms): 87 to 1,146 s each on 16 vCPUs (AMD EPYC, Intel Xeon).", "HSE06 single point, 4 runs (160 atoms): 406 to 487 s each on 16 vCPUs (AMD EPYC)."]}